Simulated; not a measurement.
{"formula": "VRhPt2", "space_group": "P4/mmm", "property": "magnetocrystalline anisotropy and orbital moments", "method": {"name": "r²SCAN with spin–orbit coupling, in the projected form, by second variation, summed by tetrahedra", "program": "dft", "known_error": "On 20 ferromagnetic metals in our tests, given their measured structures and orders, it had the measured easy direction for 16 and the anisotropy constant within a factor of two for 10, but another order can reverse its sign. r²SCAN has no unique form for spins that can tilt. On 60 random magnets with small cells, in the DFT code but with smearing, older PAW data and coarser k-meshes, the spin–orbit part in its multicollinear form, which we trust less, differed from the projected form's by a median of 21%, and had the other sign for 6. In the projected form, second variation came within 10% of self-consistent runs for 56 of the 58 of those that had both."}, "notes": ["With so heavy an element, second variation can be a third off a self-consistent result.", "The anisotropy is for 0 K, and includes the dipolar energy. We haven't tested the orbital moments against measurements.", "The remaining notes are on the crystal's structure and ground state.", "r²SCAN can give a metal moments that are too large, or that the real one lacks, and can choose the wrong order."], "structure": {"cell": {"a": 3.829, "c": 3.911}, "sites": [["V", "1a", 0, 0, 0], ["Rh", "1c", 0.5, 0.5, 0], ["Pt", "2e", 0, 0.5, 0.5]], "relaxed_in": "r²SCAN", "starting_structure": "a calculated one from the Alexandria database"}, "values": {"anisotropy_constant_MJ_per_m3": -2.75, "anisotropy_energy_meV_per_magnetic_atom": -0.98, "easy_plane_at_right_angles_to": "c", "direction_is_clear_of_the_k_point_error": true, "spin_magnetisation_T": 0.13, "orbital_moments_μB": {"spins along c": {"V": -0.032, "Rh": 0.038, "Pt": 0.055}, "spins along a": {"V": 0.005, "Rh": 0.028, "Pt": 0.052}}}, "ground_state": {"method": "r²SCAN", "program": "dft", "energy_above_hull_meV_per_atom": 0, "magnetic_order": "ferromagnetic"}, "notes_on_the_results": {"notes": ["Spin–orbit coupling is added to the collinear state by second variation. In r²SCAN the spin moments within atomic spheres are V 1.40, Rh −0.50, Pt −0.19 μB. The magnetic atoms are taken to be those of V.", "The spins lie in the plane at right angles to c. Along c they cost 0.98 meV per magnetic atom more, so K = −2.75 MJ/m³, to within about 0.19 from the k-points and how they are summed.", "In meV per magnetic atom, the energy along a less that along c is made of −0.86 from spin–orbit coupling in second variation with smearing, −0.13 from removing the smearing and +0.01 from the dipolar fields between the atoms (without a sample's shape). Half the change in each element's spin–orbit energy is V +0.19, Rh +0.19, Pt −1.39. That splits what two elements cause together equally between them, and would add up to the first part if second order were exact.", "Orbital moments are means over a site's atoms, projected on orthogonalised (Löwdin) atomic orbitals, in second variation, and positive where parallel to the atom's spin.", "The anisotropy field 2|K|/M would be 52.5 T, but no field, magnetic hardness or energy product is given as a value where μ₀M is under 0.2 T.", "The dipolar part is summed over the spin density of the run without spin–orbit coupling. It leaves out each atom's field on itself, taking an atom to be all the points that lie nearest to it.", "In its projected form, r²SCAN sees the spin density only along the direction that is being tested, so a tilt of the spins away from that direction has no exchange field.", "The finest k-mesh has 18,522 points. The directions' energies are summed on it by tetrahedra, which have no smearing but converge more slowly with the k-mesh. The density, the spin and orbital moments and the elements' shares have a Gaussian smearing of 0.1 eV. The PAW data and the cutoff, of 627 eV, are the defaults of the DFT code."]}, "run_times": {"this_property": ["r²SCAN single point (4 atoms, 686 k-points, spin-polarised): 10 s on 4 vCPUs (Intel Xeon).", "NumPy and SciPy, dipolar sum over the spin density: 1 s on 4 vCPUs (Intel Xeon).", "r²SCAN single point with force-theorem magnetic anisotropy, continued from the converged state, 2 runs (4 atoms, 686 k-points, spin-polarised): 74 s (5,488-point k-mesh for the non-self-consistent bands) and 2.4 min (18,522-point k-mesh for the non-self-consistent bands) on 4 vCPUs (Intel Xeon).", "Together these used 15 vCPU-minutes."]}}